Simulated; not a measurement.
{"formula": "MnZr2S4", "space_group": "Cm", "property": "magnetic ground state among collinear orders", "method": {"name": "r²SCAN", "program": "dft", "known_error": "On metals of V to Ni other than oxides and halides in our tests, it told rightly whether a magnet has a net moment or is an antiferromagnet in 82 of 96, made strong magnets' net moments 14% too large on average, and gave moments to 13 of 22 that have no magnetic order. Its competing phases and elements may have used any of our builds. Put on one zero, their energies agreed within 0.13 meV per atom in nine of ten, but about one magnetic run in fifty ended in another state."}, "notes": ["The moments are spins alone, and a site's is that within a sphere whose radius is about 0.4 of its atom's shortest bond.", "A label such as Zr1 counts that element's sites, in the structure's order.", "Moments that are too large can reverse the polarisation's sign, as they do in iron.", "In our tests r²SCAN made most magnetic metals' net moments too large, a few by over half. A weak moment can be several times too large, and even a large one may not be real.", "Without a U, r²SCAN can turn an insulating sulfide or selenide with moments into a metal, as r²SCAN did GaV₄S₈ in our tests, though most such metals had no gap in HSE06 either."], "caution": "Some of these results are doubtful; see the notes after them.", "structure": {"cell": {"a": 13.911, "b": 3.722, "c": 6.355, "beta": 117.37}, "sites": [["Mn", "2a", 0, 0, 0], ["Zr", "2a", 0.193, 0, 0.5164], ["Zr", "2a", 0.6915, 0, 0.0423], ["S", "2a", 0.0749, 0, 0.7413], ["S", "2a", 0.3133, 0, 0.3155], ["S", "2a", 0.5649, 0, 0.249], ["S", "2a", 0.8092, 0, 0.8107]], "relaxed_in": "r²SCAN", "starting_structure": "a guess, made by putting other elements into another crystal's structure, and relaxing or resizing it with learned potentials"}, "values": {"magnetic_order": "ferrimagnetic", "kind_of_order_is_decided_in_this_method": false, "net_moment_μB_per_formula_unit": 3.06, "magnetisation_T": 0.24, "site_moments_μB": {"Mn": 3.63, "Zr1": -0.25, "Zr2": -0.27}, "spin_polarisation_at_fermi_level_percent": -56, "list_of_orders": [{"order": "parallel spins on Mn with Zr1 and Zr2 opposed", "energy_meV_per_magnetic_atom": 0}, {"order": "spins opposed in none of the Mn–Mn pairs at 3.72 Å, all at 6.36 Å and none at 7.18 Å", "energy_meV_per_magnetic_atom": 7.0}, {"order": "spins opposed in none of the Mn–Mn pairs at 3.72 Å, all at 6.36 Å and all at 7.18 Å", "energy_meV_per_magnetic_atom": 11.7}, {"order": "spins opposed in none of the Mn–Mn pairs at 3.72 Å, all at 6.36 Å and half at 7.18 Å", "energy_meV_per_magnetic_atom": 12.6}, {"order": "spins opposed in all of the Mn–Mn pairs at 3.72 Å, all at 6.36 Å and half at 7.18 Å", "energy_meV_per_magnetic_atom": 95}]}, "ground_state": {"method": "r²SCAN", "program": "dft", "energy_above_hull_meV_per_atom": 71}, "notes_on_the_results": {"notes": ["By their coarse meshes of k-points, the list's energies can be several meV off.", "The polarisation is averaged over about 0.1 eV, and is negative since it favours the minority spin.", "Another structure of this formula, one from Alexandria in space group C2/m, lies 40 meV per atom below the crystal.", "The magnetic order is undecided, since the lowest states are too close to rank with confidence. One of them has opposed spins and no net moment, and the values are for another. The pairs that S bridges at over 140° are Mn–S–Zr at 4.87 Å (162°) and 4.92 Å (170°), all opposed.", "This is the lowest state found from eight collinear starts. The list's distances and energies, per Mn, are from rougher runs with fewer k-points, on the structure relaxed from parallel spins. With the two compared states relaxed and with the full k-points, the best other state whose large spins aren't parallel lies 3.7 meV per Mn higher. The list leaves out further states, from +35 up.", "It isn't a half-metal: the majority spin has a gap of 1.03 eV, but the Fermi level lies 0.08 eV above it."]}}